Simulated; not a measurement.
{"formula": "Ag3Au7Zn2", "space_group": "P2/m", "property": "Mössbauer parameters", "of": {"nucleus": "197Au"}, "method": {"name": "r²SCAN", "program": "dft", "known_error": "Those of linear gold(I) were 11 to 38% too small, and those of square-planar gold(III) up to 1.9 mm/s off, most of all where the measured one is near zero."}, "notes": ["Spin–orbit coupling is left out, which can move the gradients at and beside Au. In our tests it moved some heavy elements' by next to nothing, and Bi's in Bi₂Se₃ by over half."], "caution": "Some of these results are doubtful; see the notes after them.", "values": {"sites": {"Au1": {"isomer_shift_mm_per_s": null, "quadrupole_splitting_mm_per_s": 2.0, "Vzz_1e21_V_per_m2": 17.9, "asymmetry": 0.55, "Vzz_axis": "at 63° to its shortest bond (to Ag)"}, "Au2": {"isomer_shift_mm_per_s": null, "quadrupole_splitting_mm_per_s": 0.48, "Vzz_1e21_V_per_m2": 4.2, "asymmetry": 0.7, "Vzz_axis": "at 29° to its shortest bond (to Zn)"}, "Au3": {"isomer_shift_mm_per_s": null, "quadrupole_splitting_mm_per_s": 1.6, "Vzz_1e21_V_per_m2": 15.0, "asymmetry": 0.07, "Vzz_axis": "at 56° to its shortest bond (to Zn)"}, "Au4": {"isomer_shift_mm_per_s": null, "quadrupole_splitting_mm_per_s": 1.06, "Vzz_1e21_V_per_m2": 9.6, "asymmetry": 0.48, "Vzz_axis": "at 68° to its shortest bond (to Zn)"}}}, "structure": {"cell": {"a": 4.728, "b": 2.859, "c": 15.702, "beta": 94.1}, "sites": [["Ag", "1a", 0, 0, 0], ["Ag", "2n", 0.2775, 0.5, 0.6204], ["Au", "1e", 0.5, 0.5, 0], ["Au", "2m", 0.2351, 0, 0.451], ["Au", "2m", 0.2549, 0, 0.7859], ["Au", "2n", 0.2252, 0.5, 0.1503], ["Zn", "2m", 0.2593, 0, 0.2922]], "relaxed_in": "r²SCAN", "starting_structure": "a calculated one from the Alexandria database"}, "ground_state": {"method": "r²SCAN", "program": "dft", "energy_above_hull_meV_per_atom": 71, "magnetic_order": "none"}, "notes_on_the_results": {"notes": ["The parameters are for atoms at rest. Velocities are for the γ ray of 77.3 keV. The splitting has the sign of eQVzz, for the ground level's tabulated quadrupole moment Q of +547 mb (Stone, IAEA, INDC(NDS)-0833, 2021). A site's number counts its element's sites in the structure's order.", "At Au1 the isomer shift comes out as +1.52 mm/s.", "At Au1, a coarser mesh of k-points changes the quadrupole splitting by 0.10 mm/s.", "At Au2 the isomer shift comes out as +1.43 mm/s.", "At Au2, a coarser mesh of k-points changes the quadrupole splitting by 0.09 mm/s.", "At Au3 the isomer shift comes out as +0.66 mm/s.", "At Au4 the isomer shift comes out as +0.81 mm/s.", "At Au4, a coarser mesh of k-points changes the quadrupole splitting by 0.08 mm/s.", "By Löwdin's projections in the DFT code, Au1's d orbitals hold 9.79 electrons, and dxy + dx²−y² − (dxz + dyz)/2 − dz² is −0.06, with z along the axis of Vzz; Au3's d orbitals hold 9.80 electrons, and dxy + dx²−y² − (dxz + dyz)/2 − dz² is −0.03, with z along the axis of Vzz; Au4's d orbitals hold 9.78 electrons, and dxy + dx²−y² − (dxz + dyz)/2 − dz² is −0.03, with z along the axis of Vzz. These counts move charge from anions to cations, so they compare only between sites with like neighbours, and to about 0.03 electron. A positive imbalance makes Vzz more positive, but uneven p orbitals, which aren't counted, often outweigh it.", "The isomer shift is against a source in Pt, from the density at the nucleus by a straight line that is fitted to the measured shifts of 12 sites. It misses those by nearly a fifth of their range, so the shift isn't given as a value."]}, "run_times": {"this_property": ["r²SCAN single point with electric field gradients (12 atoms, 900 k-points): 35 s on 16 vCPUs (Intel Xeon).", "r²SCAN single point with electric field gradients on a coarser k-mesh as a check (12 atoms, 420 k-points): 60 s on 4 vCPUs (Intel Xeon).", "r²SCAN single point (12 atoms, 420 k-points): 36 s on 16 vCPUs (Intel Xeon).", "Together these used 23 vCPU-minutes."]}}